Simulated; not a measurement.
{"formula": "Sr2PdH6", "space_group": "I4/mmm", "property": "plasma frequency and Fermi velocity", "method": {"name": "r²SCAN", "program": "The DFT code and BoltzTraP2 26.3.1", "known_error": "In our tests on 28 metals, its plasma frequencies missed the measured ones by 13% in the median and were mostly too high, most of all in the magnets Fe and FeSn, at 1.7 and 2.6 times the measured."}, "notes": ["BoltzTraP2 interpolated the bands from 525 irreducible k-points. The sums over the Fermi surface are at 300 K, without spin–orbit coupling. The plasma frequency is Drude's, unscreened. All electrons are taken to have one mean free path λ, which isn't calculated. Correlations that make electrons heavier are left out."], "caution": "The crystal's structure or ground state is in some doubt; see the notes after the results.", "structure": {"cell": {"a": 3.831, "c": 14.209}, "sites": [["Sr", "4e", 0, 0, 0.353], ["Pd", "2a", 0, 0, 0], ["H", "4c", 0, 0.5, 0], ["H", "4d", 0, 0.5, 0.25], ["H", "4e", 0, 0, 0.1172]], "relaxed_in": "r²SCAN", "starting_structure": "a calculated one, made by putting other elements into a structure from the Materials Project or the Crystallography Open Database and relaxing it with the learned potential PET-OMat"}, "values": {"plasma_frequency_eV": 4.24, "rms_fermi_velocity_1e5_m_per_s": 10.9, "resistivity_times_mean_free_path_1e-16_ohm_m2": 30.0, "lowest_plasma_frequency_eV": 0.48, "highest_plasma_frequency_eV": 5.18, "resistivity_times_mean_free_path_along_best_axis_1e-16_ohm_m2": 20.1, "resistivity_times_mean_free_path_along_worst_axis_1e-16_ohm_m2": null}, "ground_state": {"method": "r²SCAN", "program": "dft", "energy_above_hull_meV_per_atom": 13, "magnetic_order": "none"}, "notes_on_the_results": {"notes": ["The plasma frequency is 5.18 eV in the ab plane and 0.48 along c, with a root mean square of 4.24. On their own k-mesh, these sums have 0.067 states per eV and atom at the Fermi level.", "The resistivity times λ is 20.1 × 10⁻¹⁶ Ω m² in the ab plane and 1900 along c, with a harmonic mean of 30.0. A product of over 999 isn't given as a value, since it is only rough, and the k-mesh's noise can make it far too low.", "The remaining notes are on the crystal's structure and ground state.", "The crystal lies 13 meV per atom above another structure of this formula, one built by analogy with a form of Sr₂PtH₆, in space group Cmce."]}, "run_times": {"this_property": ["r²SCAN single point with band energies, 2 runs (9 atoms, 400 k-points): 20 s (bands at 87 k-points) and 28 s (bands at 180 k-points) on 4 vCPUs (Intel Xeon).", "r²SCAN single point with band energies, 3 runs (9 atoms, 400 k-points): from 7 s to 10 s (both of those: bands at 320 k-points) on 16 vCPUs (Intel Xeon), summing to 24 s.", "BoltzTraP2, band interpolation and Boltzmann transport, 3 runs (9 atoms, 2 bands): from 6 s (87 irreducible k-points) to 6 s (525 irreducible k-points) on 4 vCPUs (AMD EPYC), summing to 18 s.", "Together these used 11 vCPU-minutes."]}}